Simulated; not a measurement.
{"series": "A molecule breaks one of a surface atom's bonds (the etchant: H₂O; the surface: Si(110), with one H on each top Si atom; the site: 1; the bond: to *SiH (a chain bond); the atom's end groups: H; the atom's bonds to the solid: 3)", "what_changes": "the proton's relay", "about": "These values are gathered from the members' own records, and the series may have further members that aren't given here. A pair of members is compared in the methods that have both. The methods disagree on it if two put it in opposite orders, each by more than any stated margin, and it's otherwise too close to tell if one is within that margin. Signs are counted likewise. A percentage is null where the mean size is within the margin. Agreement between methods doesn't show that they're right.", "quantities": [{"quantity": "the barrier from the lowest earlier minimum on the surface to the saddle, in eV", "methods_and_checks": ["Plane-wave PAW DFT on slabs in VASP 6.6.1, with no zero-point terms. A learned potential proposed the structures, r²SCAN+rVV10 converged them, and any other method is a single point on those. Where 17 saddles from the same search were set against experiments, mostly for small molecules on silicon and metals, r²SCAN+rVV10's energy from the gas was off by 0.38 eV on average (70% of their mean size), and too low in 16. Against seven measured activation energies of eliminations from silanes, halodisilanes and germanes in the gas, r²SCAN+rVV10 with zero-point terms was off by 0.18 eV on average (8%), and missed our mark on the changes between like reactions (0.28 eV off, or about 100% of their mean size). On those molecules ωB97M-V (7%) and CCSD(T) (5%) met our marks. The highest step of one atom's removal didn't predict the measured activation energies of eight whole etches of Si and SiO₂, and missed our mark. Three of those, all by halogens or their atoms, had a stage for which no path to a stable product was found, and the other five were off by 0.8 eV on average (about 80%). These checks, and any counts of repeated searches, are from calculations in our DFT code, another code. The quickest 26 of 28 steps that were searched afresh in both codes had the same sort of outcome, though in one a search found only a part of the path. Their r²SCAN+rVV10 barriers and other energies differed by a mean 0.018 eV (under 2%), and by at most 0.05 eV but for two reaction energies (0.13 and 0.28 eV), whose searches probably found different products. The other 2 weren't compared. RPBE has no dispersion term, so can put a state that dispersion binds, as it does a large adsorbed molecule, far too high. The methods' agreement is therefore also counted without it. A value “on a cluster” is a hybrid's on the slab, corrected to the named method on a cluster that is cut from it, and so isn't independent of that hybrid's."], "members": [{"member": "H₂O", "note": "Its own record lists a doubt.", "r²SCAN+rVV10": 1.92, "CCSD(T) on a cluster": 2.25, "HSE06-D3(BJ)": 1.95, "rev-vdW-DF2": 1.87, "RPBE": 2.37, "ωB97M-V on a cluster": 2.08}, {"member": "none", "r²SCAN+rVV10": 1.83, "CCSD(T) on a cluster": 2.07, "HSE06-D3(BJ)": 1.88, "rev-vdW-DF2": 1.76, "RPBE": 2.11, "ωB97M-V on a cluster": 1.94}], "agreement": {"margin": 0.03, "all methods but CCSD(T) on a cluster and RPBE and ωB97M-V on a cluster": {"on_each_member's_sign": {"agree": 2, "disagree": 0}, "on_each_pair's_order": {"agree": 1, "disagree": 0}}, "all methods": {"on_each_member's_sign": {"agree": 2, "disagree": 0}, "on_each_pair's_order": {"agree": 1, "disagree": 0}}, "HSE06-D3(BJ) against r²SCAN+rVV10": {"on_each_member's_sign": {"agree": 2, "disagree": 0}, "on_each_pair's_order": {"agree": 1, "disagree": 0}, "mean_difference": 0.04, "mean_absolute_difference_as_percent_of_the_mean_size": 2.1, "mean_absolute_difference_in_changes_between_members_as_percent_of_their_mean_size": 22.2}, "rev-vdW-DF2 against r²SCAN+rVV10": {"on_each_member's_sign": {"agree": 2, "disagree": 0}, "on_each_pair's_order": {"agree": 1, "disagree": 0}, "mean_difference": -0.06, "mean_absolute_difference_as_percent_of_the_mean_size": 3.2, "mean_absolute_difference_in_changes_between_members_as_percent_of_their_mean_size": 22.2}, "CCSD(T) on a cluster against r²SCAN+rVV10": {"on_each_member's_sign": {"agree": 2, "disagree": 0}, "on_each_pair's_order": {"agree": 1, "disagree": 0}, "mean_difference": 0.285, "mean_absolute_difference_as_percent_of_the_mean_size": 15.2, "mean_absolute_difference_in_changes_between_members_as_percent_of_their_mean_size": 100.0}, "RPBE against r²SCAN+rVV10": {"on_each_member's_sign": {"agree": 2, "disagree": 0}, "on_each_pair's_order": {"agree": 1, "disagree": 0}, "mean_difference": 0.365, "mean_absolute_difference_as_percent_of_the_mean_size": 19.5, "mean_absolute_difference_in_changes_between_members_as_percent_of_their_mean_size": 188.9}, "ωB97M-V on a cluster against r²SCAN+rVV10": {"on_each_member's_sign": {"agree": 2, "disagree": 0}, "on_each_pair's_order": {"agree": 1, "disagree": 0}, "mean_difference": 0.135, "mean_absolute_difference_as_percent_of_the_mean_size": 7.2, "mean_absolute_difference_in_changes_between_members_as_percent_of_their_mean_size": 55.6}}}, {"quantity": "the largest rise on the whole way from the reactants to the products, any desorption included, in eV", "methods_and_checks": ["Plane-wave PAW DFT on slabs in VASP 6.6.1, with no zero-point terms. A learned potential proposed the structures, r²SCAN+rVV10 converged them, and any other method is a single point on those. Where 17 saddles from the same search were set against experiments, mostly for small molecules on silicon and metals, r²SCAN+rVV10's energy from the gas was off by 0.38 eV on average (70% of their mean size), and too low in 16. Against seven measured activation energies of eliminations from silanes, halodisilanes and germanes in the gas, r²SCAN+rVV10 with zero-point terms was off by 0.18 eV on average (8%), and missed our mark on the changes between like reactions (0.28 eV off, or about 100% of their mean size). On those molecules ωB97M-V (7%) and CCSD(T) (5%) met our marks. The highest step of one atom's removal didn't predict the measured activation energies of eight whole etches of Si and SiO₂, and missed our mark. Three of those, all by halogens or their atoms, had a stage for which no path to a stable product was found, and the other five were off by 0.8 eV on average (about 80%). These checks, and any counts of repeated searches, are from calculations in our DFT code, another code. The quickest 26 of 28 steps that were searched afresh in both codes had the same sort of outcome, though in one a search found only a part of the path. Their r²SCAN+rVV10 barriers and other energies differed by a mean 0.018 eV (under 2%), and by at most 0.05 eV but for two reaction energies (0.13 and 0.28 eV), whose searches probably found different products. The other 2 weren't compared. RPBE has no dispersion term, so can put a state that dispersion binds, as it does a large adsorbed molecule, far too high. The methods' agreement is therefore also counted without it. A value “on a cluster” is a hybrid's on the slab, corrected to the named method on a cluster that is cut from it, and so isn't independent of that hybrid's."], "members": [{"member": "H₂O", "note": "Its own record lists a doubt.", "r²SCAN+rVV10": 1.92, "CCSD(T) on a cluster": 2.25, "HSE06-D3(BJ)": 1.95, "rev-vdW-DF2": 1.87, "RPBE": 2.37, "ωB97M-V on a cluster": 2.08}, {"member": "none", "r²SCAN+rVV10": 1.83, "CCSD(T) on a cluster": 2.07, "HSE06-D3(BJ)": 1.88, "rev-vdW-DF2": 1.76, "RPBE": 2.16, "ωB97M-V on a cluster": 1.94}], "agreement": {"margin": 0.03, "all methods but CCSD(T) on a cluster and RPBE and ωB97M-V on a cluster": {"on_each_member's_sign": {"agree": 2, "disagree": 0}, "on_each_pair's_order": {"agree": 1, "disagree": 0}}, "all methods": {"on_each_member's_sign": {"agree": 2, "disagree": 0}, "on_each_pair's_order": {"agree": 1, "disagree": 0}}, "HSE06-D3(BJ) against r²SCAN+rVV10": {"on_each_member's_sign": {"agree": 2, "disagree": 0}, "on_each_pair's_order": {"agree": 1, "disagree": 0}, "mean_difference": 0.04, "mean_absolute_difference_as_percent_of_the_mean_size": 2.1, "mean_absolute_difference_in_changes_between_members_as_percent_of_their_mean_size": 22.2}, "rev-vdW-DF2 against r²SCAN+rVV10": {"on_each_member's_sign": {"agree": 2, "disagree": 0}, "on_each_pair's_order": {"agree": 1, "disagree": 0}, "mean_difference": -0.06, "mean_absolute_difference_as_percent_of_the_mean_size": 3.2, "mean_absolute_difference_in_changes_between_members_as_percent_of_their_mean_size": 22.2}, "CCSD(T) on a cluster against r²SCAN+rVV10": {"on_each_member's_sign": {"agree": 2, "disagree": 0}, "on_each_pair's_order": {"agree": 1, "disagree": 0}, "mean_difference": 0.285, "mean_absolute_difference_as_percent_of_the_mean_size": 15.2, "mean_absolute_difference_in_changes_between_members_as_percent_of_their_mean_size": 100.0}, "RPBE against r²SCAN+rVV10": {"on_each_member's_sign": {"agree": 2, "disagree": 0}, "on_each_pair's_order": {"agree": 1, "disagree": 0}, "mean_difference": 0.39, "mean_absolute_difference_as_percent_of_the_mean_size": 20.8, "mean_absolute_difference_in_changes_between_members_as_percent_of_their_mean_size": 133.3}, "ωB97M-V on a cluster against r²SCAN+rVV10": {"on_each_member's_sign": {"agree": 2, "disagree": 0}, "on_each_pair's_order": {"agree": 1, "disagree": 0}, "mean_difference": 0.135, "mean_absolute_difference_as_percent_of_the_mean_size": 7.2, "mean_absolute_difference_in_changes_between_members_as_percent_of_their_mean_size": 55.6}}}, {"quantity": "the saddle's energy from the gas, in eV", "methods_and_checks": ["Plane-wave PAW DFT on slabs in VASP 6.6.1, with no zero-point terms. A learned potential proposed the structures, r²SCAN+rVV10 converged them, and any other method is a single point on those. Where 17 saddles from the same search were set against experiments, mostly for small molecules on silicon and metals, r²SCAN+rVV10's energy from the gas was off by 0.38 eV on average (70% of their mean size), and too low in 16. Against seven measured activation energies of eliminations from silanes, halodisilanes and germanes in the gas, r²SCAN+rVV10 with zero-point terms was off by 0.18 eV on average (8%), and missed our mark on the changes between like reactions (0.28 eV off, or about 100% of their mean size). On those molecules ωB97M-V (7%) and CCSD(T) (5%) met our marks. The highest step of one atom's removal didn't predict the measured activation energies of eight whole etches of Si and SiO₂, and missed our mark. Three of those, all by halogens or their atoms, had a stage for which no path to a stable product was found, and the other five were off by 0.8 eV on average (about 80%). These checks, and any counts of repeated searches, are from calculations in our DFT code, another code. The quickest 26 of 28 steps that were searched afresh in both codes had the same sort of outcome, though in one a search found only a part of the path. Their r²SCAN+rVV10 barriers and other energies differed by a mean 0.018 eV (under 2%), and by at most 0.05 eV but for two reaction energies (0.13 and 0.28 eV), whose searches probably found different products. The other 2 weren't compared. RPBE has no dispersion term, so can put a state that dispersion binds, as it does a large adsorbed molecule, far too high. The methods' agreement is therefore also counted without it. A value “on a cluster” is a hybrid's on the slab, corrected to the named method on a cluster that is cut from it, and so isn't independent of that hybrid's."], "members": [{"member": "H₂O", "note": "Its own record lists a doubt.", "r²SCAN+rVV10": 1.4, "CCSD(T) on a cluster": 1.8, "HSE06-D3(BJ)": 1.47, "rev-vdW-DF2": 1.38, "RPBE": 2.28, "ωB97M-V on a cluster": 1.59}, {"member": "none", "r²SCAN+rVV10": 1.68, "CCSD(T) on a cluster": 1.95, "HSE06-D3(BJ)": 1.75, "rev-vdW-DF2": 1.63, "RPBE": 2.16, "ωB97M-V on a cluster": 1.81}], "agreement": {"margin": 0.03, "all methods but CCSD(T) on a cluster and RPBE and ωB97M-V on a cluster": {"on_each_member's_sign": {"agree": 2, "disagree": 0}, "on_each_pair's_order": {"agree": 1, "disagree": 0}}, "all methods": {"on_each_member's_sign": {"agree": 2, "disagree": 0}, "on_each_pair's_order": {"agree": 0, "disagree": 1}}, "HSE06-D3(BJ) against r²SCAN+rVV10": {"on_each_member's_sign": {"agree": 2, "disagree": 0}, "on_each_pair's_order": {"agree": 1, "disagree": 0}, "mean_difference": 0.07, "mean_absolute_difference_as_percent_of_the_mean_size": 4.5, "mean_absolute_difference_in_changes_between_members_as_percent_of_their_mean_size": 0.0}, "rev-vdW-DF2 against r²SCAN+rVV10": {"on_each_member's_sign": {"agree": 2, "disagree": 0}, "on_each_pair's_order": {"agree": 1, "disagree": 0}, "mean_difference": -0.035, "mean_absolute_difference_as_percent_of_the_mean_size": 2.3, "mean_absolute_difference_in_changes_between_members_as_percent_of_their_mean_size": 10.7}, "CCSD(T) on a cluster against r²SCAN+rVV10": {"on_each_member's_sign": {"agree": 2, "disagree": 0}, "on_each_pair's_order": {"agree": 1, "disagree": 0}, "mean_difference": 0.335, "mean_absolute_difference_as_percent_of_the_mean_size": 21.8, "mean_absolute_difference_in_changes_between_members_as_percent_of_their_mean_size": 46.4}, "RPBE against r²SCAN+rVV10": {"on_each_member's_sign": {"agree": 2, "disagree": 0}, "on_each_pair's_order": {"agree": 0, "disagree": 1}, "mean_difference": 0.68, "mean_absolute_difference_as_percent_of_the_mean_size": 44.2, "mean_absolute_difference_in_changes_between_members_as_percent_of_their_mean_size": 142.9}, "ωB97M-V on a cluster against r²SCAN+rVV10": {"on_each_member's_sign": {"agree": 2, "disagree": 0}, "on_each_pair's_order": {"agree": 1, "disagree": 0}, "mean_difference": 0.16, "mean_absolute_difference_as_percent_of_the_mean_size": 10.4, "mean_absolute_difference_in_changes_between_members_as_percent_of_their_mean_size": 21.4}}}, {"quantity": "the adsorption energy, in eV", "methods_and_checks": ["Plane-wave PAW DFT on slabs in VASP 6.6.1, with no zero-point terms. A learned potential proposed the structures, r²SCAN+rVV10 converged them, and any other method is a single point on those. Where 17 saddles from the same search were set against experiments, mostly for small molecules on silicon and metals, r²SCAN+rVV10's energy from the gas was off by 0.38 eV on average (70% of their mean size), and too low in 16. Against seven measured activation energies of eliminations from silanes, halodisilanes and germanes in the gas, r²SCAN+rVV10 with zero-point terms was off by 0.18 eV on average (8%), and missed our mark on the changes between like reactions (0.28 eV off, or about 100% of their mean size). On those molecules ωB97M-V (7%) and CCSD(T) (5%) met our marks. The highest step of one atom's removal didn't predict the measured activation energies of eight whole etches of Si and SiO₂, and missed our mark. Three of those, all by halogens or their atoms, had a stage for which no path to a stable product was found, and the other five were off by 0.8 eV on average (about 80%). These checks, and any counts of repeated searches, are from calculations in our DFT code, another code. The quickest 26 of 28 steps that were searched afresh in both codes had the same sort of outcome, though in one a search found only a part of the path. Their r²SCAN+rVV10 barriers and other energies differed by a mean 0.018 eV (under 2%), and by at most 0.05 eV but for two reaction energies (0.13 and 0.28 eV), whose searches probably found different products. The other 2 weren't compared. RPBE has no dispersion term, so can put a state that dispersion binds, as it does a large adsorbed molecule, far too high. The methods' agreement is therefore also counted without it. A value “on a cluster” is a hybrid's on the slab, corrected to the named method on a cluster that is cut from it, and so isn't independent of that hybrid's."], "members": [{"member": "H₂O", "note": "Its own record lists a doubt.", "r²SCAN+rVV10": -0.53, "CCSD(T) on a cluster": -0.45, "HSE06-D3(BJ)": -0.49, "rev-vdW-DF2": -0.49, "RPBE": -0.09, "ωB97M-V on a cluster": -0.49}, {"member": "none", "r²SCAN+rVV10": -0.14, "CCSD(T) on a cluster": -0.11, "HSE06-D3(BJ)": -0.12, "rev-vdW-DF2": -0.13, "RPBE": 0.05, "ωB97M-V on a cluster": -0.13}], "agreement": {"margin": 0.03, "all methods but CCSD(T) on a cluster and RPBE and ωB97M-V on a cluster": {"on_each_member's_sign": {"agree": 2, "disagree": 0}, "on_each_pair's_order": {"agree": 1, "disagree": 0}}, "all methods": {"on_each_member's_sign": {"agree": 1, "disagree": 1}, "on_each_pair's_order": {"agree": 1, "disagree": 0}}, "HSE06-D3(BJ) against r²SCAN+rVV10": {"on_each_member's_sign": {"agree": 2, "disagree": 0}, "on_each_pair's_order": {"agree": 1, "disagree": 0}, "mean_difference": 0.03, "mean_absolute_difference_as_percent_of_the_mean_size": 9.0, "mean_absolute_difference_in_changes_between_members_as_percent_of_their_mean_size": 5.1}, "rev-vdW-DF2 against r²SCAN+rVV10": {"on_each_member's_sign": {"agree": 2, "disagree": 0}, "on_each_pair's_order": {"agree": 1, "disagree": 0}, "mean_difference": 0.025, "mean_absolute_difference_as_percent_of_the_mean_size": 7.5, "mean_absolute_difference_in_changes_between_members_as_percent_of_their_mean_size": 7.7}, "CCSD(T) on a cluster against r²SCAN+rVV10": {"on_each_member's_sign": {"agree": 2, "disagree": 0}, "on_each_pair's_order": {"agree": 1, "disagree": 0}, "mean_difference": 0.055, "mean_absolute_difference_as_percent_of_the_mean_size": 16.4, "mean_absolute_difference_in_changes_between_members_as_percent_of_their_mean_size": 12.8}, "RPBE against r²SCAN+rVV10": {"on_each_member's_sign": {"agree": 1, "disagree": 1}, "on_each_pair's_order": {"agree": 1, "disagree": 0}, "mean_difference": 0.315, "mean_absolute_difference_as_percent_of_the_mean_size": 94.0, "mean_absolute_difference_in_changes_between_members_as_percent_of_their_mean_size": 64.1}, "ωB97M-V on a cluster against r²SCAN+rVV10": {"on_each_member's_sign": {"agree": 2, "disagree": 0}, "on_each_pair's_order": {"agree": 1, "disagree": 0}, "mean_difference": 0.025, "mean_absolute_difference_as_percent_of_the_mean_size": 7.5, "mean_absolute_difference_in_changes_between_members_as_percent_of_their_mean_size": 7.7}}}, {"quantity": "the reaction energy, in eV", "methods_and_checks": ["Plane-wave PAW DFT on slabs in VASP 6.6.1, with no zero-point terms. A learned potential proposed the structures, r²SCAN+rVV10 converged them, and any other method is a single point on those. Where 17 saddles from the same search were set against experiments, mostly for small molecules on silicon and metals, r²SCAN+rVV10's energy from the gas was off by 0.38 eV on average (70% of their mean size), and too low in 16. Against seven measured activation energies of eliminations from silanes, halodisilanes and germanes in the gas, r²SCAN+rVV10 with zero-point terms was off by 0.18 eV on average (8%), and missed our mark on the changes between like reactions (0.28 eV off, or about 100% of their mean size). On those molecules ωB97M-V (7%) and CCSD(T) (5%) met our marks. The highest step of one atom's removal didn't predict the measured activation energies of eight whole etches of Si and SiO₂, and missed our mark. Three of those, all by halogens or their atoms, had a stage for which no path to a stable product was found, and the other five were off by 0.8 eV on average (about 80%). These checks, and any counts of repeated searches, are from calculations in our DFT code, another code. The quickest 26 of 28 steps that were searched afresh in both codes had the same sort of outcome, though in one a search found only a part of the path. Their r²SCAN+rVV10 barriers and other energies differed by a mean 0.018 eV (under 2%), and by at most 0.05 eV but for two reaction energies (0.13 and 0.28 eV), whose searches probably found different products. The other 2 weren't compared. RPBE has no dispersion term, so can put a state that dispersion binds, as it does a large adsorbed molecule, far too high. The methods' agreement is therefore also counted without it. A value “on a cluster” is a hybrid's on the slab, corrected to the named method on a cluster that is cut from it, and so isn't independent of that hybrid's. A relay comes back unchanged, so it can't change this energy. Any differences here only show which forms of the surface and the product each case's search found."], "members": [{"member": "H₂O", "note": "Its own record lists a doubt.", "r²SCAN+rVV10": 0.21, "CCSD(T) on a cluster": 0.25, "HSE06-D3(BJ)": 0.32, "rev-vdW-DF2": 0.28, "RPBE": 0.8, "ωB97M-V on a cluster": 0.14}, {"member": "none", "r²SCAN+rVV10": 0.21, "CCSD(T) on a cluster": 0.23, "HSE06-D3(BJ)": 0.31, "rev-vdW-DF2": 0.26, "RPBE": 0.8, "ωB97M-V on a cluster": 0.12}], "agreement": {"margin": 0.03, "all methods but CCSD(T) on a cluster and RPBE and ωB97M-V on a cluster": {"on_each_member's_sign": {"agree": 2, "disagree": 0}, "on_each_pair's_order": {"agree": 0, "disagree": 0, "too_close_to_tell": 1}}, "all methods": {"on_each_member's_sign": {"agree": 2, "disagree": 0}, "on_each_pair's_order": {"agree": 0, "disagree": 0, "too_close_to_tell": 1}}, "HSE06-D3(BJ) against r²SCAN+rVV10": {"on_each_member's_sign": {"agree": 2, "disagree": 0}, "on_each_pair's_order": {"agree": 0, "disagree": 0, "too_close_to_tell": 1}, "mean_difference": 0.105, "mean_absolute_difference_as_percent_of_the_mean_size": 50.0, "mean_absolute_difference_in_changes_between_members_as_percent_of_their_mean_size": null}, "rev-vdW-DF2 against r²SCAN+rVV10": {"on_each_member's_sign": {"agree": 2, "disagree": 0}, "on_each_pair's_order": {"agree": 0, "disagree": 0, "too_close_to_tell": 1}, "mean_difference": 0.06, "mean_absolute_difference_as_percent_of_the_mean_size": 28.6, "mean_absolute_difference_in_changes_between_members_as_percent_of_their_mean_size": null}, "CCSD(T) on a cluster against r²SCAN+rVV10": {"on_each_member's_sign": {"agree": 2, "disagree": 0}, "on_each_pair's_order": {"agree": 0, "disagree": 0, "too_close_to_tell": 1}, "mean_difference": 0.03, "mean_absolute_difference_as_percent_of_the_mean_size": 14.3, "mean_absolute_difference_in_changes_between_members_as_percent_of_their_mean_size": null}, "RPBE against r²SCAN+rVV10": {"on_each_member's_sign": {"agree": 2, "disagree": 0}, "on_each_pair's_order": {"agree": 0, "disagree": 0, "too_close_to_tell": 1}, "mean_difference": 0.59, "mean_absolute_difference_as_percent_of_the_mean_size": 281.0, "mean_absolute_difference_in_changes_between_members_as_percent_of_their_mean_size": null}, "ωB97M-V on a cluster against r²SCAN+rVV10": {"on_each_member's_sign": {"agree": 2, "disagree": 0}, "on_each_pair's_order": {"agree": 0, "disagree": 0, "too_close_to_tell": 1}, "mean_difference": -0.08, "mean_absolute_difference_as_percent_of_the_mean_size": 38.1, "mean_absolute_difference_in_changes_between_members_as_percent_of_their_mean_size": null}}}]}